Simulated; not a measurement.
{"formula": "Cm2Tl3Pb3", "space_group": "Pmmm", "property": "Bader charges", "method": {"name": "r²SCAN, with Bader's analysis of the density", "program": "our DFT code", "known_error": "In our tests on over 100 crystals, our DFT code's and VASP's mean charges of an element differed by 0.01 e in the median, and by about 0.3 e at most, in perchlorates, where our DFT code's match a calculation with all the electrons."}, "notes": ["A Bader charge is not an oxidation state: in a salt it's usually smaller, and in an alloy it also counts how the atoms share the space.", "Our own script averages the atoms' charges, and gives any maximum of the density on a bond between two like atoms of a non-metal or metalloid to those atoms.", "Electrons between the atoms, as in an electride, count as an atom's unless the density has a maximum there.", "The values leave out spin–orbit coupling.", "The remaining notes are on the crystal's structure and ground state.", "Nearly all the compounds of Cm from which the hull is built are copies of like elements' compounds, so a missing competing phase is likelier than usual.", "r²SCAN can choose the wrong magnetic order in a metal."], "structure": {"cell": {"a": 4.84, "b": 4.812, "c": 9.679}, "sites": [["Cm", "2q", 0, 0, 0.2529], ["Tl", "1b", 0.5, 0, 0], ["Tl", "1d", 0.5, 0, 0.5], ["Tl", "1e", 0, 0.5, 0], ["Pb", "1g", 0, 0.5, 0.5], ["Pb", "2t", 0.5, 0.5, 0.2478]], "relaxed_in": "r²SCAN", "starting_structure": "a calculated one, made by putting other elements into a structure from the Materials Project or the Crystallography Open Database, with its cell estimated from like compounds, by learned potentials and a fit to DFT's volumes"}, "values": {"mean_charges_e": {"Cm": 1.28, "Tl": -0.41, "Pb": -0.44}, "mean_basin_volumes_Å3": {"Cm": 23.5, "Tl": 29.0, "Pb": 30.5}}, "ground_state": {"method": "r²SCAN", "program": "our DFT code", "energy_above_hull_meV_per_atom": 0, "magnetic_order": "antiferromagnetic"}, "run_times": {"this_property": ["Our DFT code, r²SCAN single point with Bader charges (16 atoms, 192 k-points, spin-polarised): 75 s on 16 vCPUs (Intel Xeon)."]}}